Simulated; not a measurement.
{"formula": "PdBe5", "space_group": "F-43m", "property": "relaxed structure and formation energy", "method": {"name": "r²SCAN", "program": "dft", "known_error": "On alloys and other crystals with few anions or none in our tests, it missed measured formation enthalpies by 0.05 eV per atom and volumes by 1.5% on average. Its competing phases and elements may have used one too. Put on one zero, their energies agreed within 0.13 meV per atom in nine of ten, but about one magnetic run in fifty ended in another state."}, "notes": ["A learned potential took the relaxation's first steps, and DFT finished it. No distortion of lower symmetry was looked for, except any that an order of spins or orbitals brings, so the crystal may be unstable against one.", "The hull is built from a list of measured and predicted phases of these elements, in the same method. Most of those were relaxed by a learned potential and then loosely by DFT, which in a few left the potential's cell as it was.", "In our tests the cohesive energies of 22 transition metals missed by 0.4 eV per atom on average, and a compound carries its elements' errors in proportion.", "The states at the Fermi level are averaged over about 0.1 eV.", "A label such as Be1 counts that element's sites, in the structure's order.", "The formation energy is relative to fcc Pd (ferromagnetic in r²SCAN, unlike the real metal; the moments lower it by about 10 meV per atom) and hcp Be.", "Our list of phases has no other structure of this formula, so none was compared."], "structure": {"cell": {"a": 5.975}, "sites": [["Pd", "4a", 0, 0, 0], ["Be", "4c", 0.25, 0.25, 0.25], ["Be", "16e", 0.6248, 0.6248, 0.6248]], "relaxed_in": "r²SCAN", "before_relaxation": {"source": "a calculated one from the Materials Project", "space_group": "F-43m", "cell": {"a": 5.976}, "sites": [["Pd", "4a", 0, 0, 0], ["Be", "4c", 0.25, 0.25, 0.25], ["Be", "16e", 0.6246, 0.6246, 0.6246]]}}, "values": {"formation_energy_eV_per_atom": -0.317, "energy_above_hull_meV_per_atom": 0, "cohesive_energy_eV_per_atom": 4.17, "band_gap_eV": 0.0, "states_at_fermi_level_per_eV_per_atom": 0.15, "unenhanced_sommerfeld_coefficient_mJ_per_K2_per_mol_of_atoms": 0.37, "density_g_per_cm3": 4.72, "volume_Å3_per_atom": 8.89, "magnetic_order": "none", "dimensions_of_bonding": 3, "is_polar": false, "nearest_neighbours_Å": {"Be–Be": 2.11, "Pd–Be": 2.48}, "neighbours": {"Pd": "16 Be (12 at 2.48 and 4 at 2.59 Å)", "Be1": "12 Be at 2.48 Å and 4 Pd at 2.59 Å", "Be2": "9 Be (3 at 2.11, 3 at 2.12 and 3 at 2.48 Å) and 3 Pd at 2.48 Å [icosahedron]"}, "lowest_mixture_of_other_formulas": [{"formula": "Pd2Be7", "space_group": "Cmcm", "share_of_atoms": 0.75, "formation_energy_eV_per_atom": -0.351, "structure_is_from": "OQMD"}, {"formula": "Be", "share_of_atoms": 0.25}], "energy_above_that_mixture_meV_per_atom": -54}, "measured": ["Measured on PdBe5 (phase not stated): density 4.67 g/cm³ (X-ray density)."], "notes_on_the_results": {"notes": ["The relaxed crystal is itself among the listed phases, one from the Materials Project, and the Materials Project or the COD lists a sample in its space group.", "No moments survive from a start with parallel spins.", "It has no gap, as the valence and conduction bands overlap, by at least 0.68 eV."]}, "run_times": {"relaxation_and_ground_state": ["r²SCAN single point, 4 runs (6 atoms): from 3 s (9×9×9 k-mesh, light settings) to 10 s (9×9×9 k-mesh, spin-polarised, light settings) on 4 vCPUs, summing to 31 s.", "r²SCAN relaxation (6 atoms, 9×9×9 k-mesh, 6 steps): 5 s on 4 vCPUs (Intel Xeon 6975P-C).", "r²SCAN single point with band energies, 3 runs (6 atoms, 9×9×9 k-mesh): from 3 s (bands at 11 k-points) to 7 s (bands at 14 k-points) on 4 vCPUs, summing to 14 s.", "r²SCAN single point with band energies (6 atoms, 9×9×9 k-mesh, bands at 413 k-points): 3 s on one H100 GPU.", "Together these used 3.3 vCPU-minutes and 3 s of an H100."]}}